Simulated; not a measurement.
{"material": "amorphous Ta₁O₂.₁₄N₀.₂₄ on monolayer WSe₂", "family": "amorphous insulators on monolayer channels", "design": {"channel": "WSe2", "host": "Ta", "guest": null, "share": 0.4, "nitrogen": 0.1}, "what": "one periodic stack of amorphous Ta₁O₂.₁₄N₀.₂₄ and monolayer WSe₂, with two interfaces", "formula": "Ta35W12H8N9O78Se24", "method": "A stack is periodic, with one perfect trigonal prismatic sheet of 12 formula units between the two faces of a film of the insulator. The film was melted and quenched alone by the learned potential PET-MAD, with every mass set to 25 u, and four hydrogens on each face, which extra anions balance (two H₂O in an oxide). Restraints kept it within 21 Å, the anions apart, and each hydrogen on an anion near its face. That potential, with D3's dispersion, laid the sheet on the film and set the stack's height. Then r²SCAN+rVV10 relaxed its atoms for up to about eight steps at Γ, and r²SCAN at one other k-point lined up the sheet and the film's middle by the potentials at their atoms. The insulator's edges are medians over 6 cells of the glass alone, which PET-MAD quenched and r²SCAN relaxed. They are from PBE0 with 1/ε∞ of exact exchange, in one snapshot of PET-MAD's zero-point and 300 K vibrations. The sheet is cut from the 2H crystal, as r²SCAN+rVV10 relaxes that. Its edges are the free sheet's in HSE06, each moved as spin–orbit coupling moves r²SCAN's. The code is our DFT code, but for the crystal, the spin–orbit shifts and the glass's ε∞, which are VASP's.", "check_against_measurements": {"summary": "This method failed its check, against 20 barriers for holes by photoemission on MoS₂ and WS₂ of one or more layers. A change of insulator was 1.31 eV off (root mean square), where 0.5 was allowed and predicting no change gives 1.28. The values were 1.0 eV off, and the worst, one each of TiO₂ and ZnO, 2.5 eV. Three changes of channel on silica were 0.95 eV off, against 0.57. Six conduction edges by internal photoemission were from 0.4 eV too low to 1.4 eV too high. These figures are from before hydrogen was tethered to the anions in the melt. The channel's gap, which the barrier for electrons subtracts, is unchecked, as are the density, the permittivity and the bonds.", "properties": {}}, "caveats": ["The barriers rest on the dipoles of the film's faces, which the potential and the assumed amount of hydrogen set, and the standard errors leave that out. The potential feels no long-range field, and nothing keeps a film unpolarised. So a stack's barriers are for the film's middle, between faces whose own can differ by 2 eV. An insulator that is grown on a sheet may meet it quite differently, and its screening of the sheet's gap isn't included.", "A stack has a gap if r²SCAN gives it over 0.3 eV at its one k-point. The others are averaged in, and the mean is unsound if they are the majority.", "By our own rule, a cell is partly crystallised if its cations' strongest Bragg peak is over half a perfect crystal's. Glassy ones have 0.15 to 0.4 of it, and some lie between.", "The hybrid's gaps of these glasses can miss those of real films by about 2 eV either way. Silica's is 9.9 eV against a measured 8.9 (Afanas'ev and Stesmans, 2000).", "The quick quench leaves defects in some films, such as molecules of water, or silicon with under four anions."], "this_stack": {"electron_barrier_ev": 0.03, "hole_barrier_ev": 2.988, "r2scan_gap_at_one_k_point_ev": 1.587}, "mean_of_all_stacks": {"electron_barrier_ev": 0.1, "hole_barrier_ev": 2.92, "percent_with_a_gap": 93.75}, "partly_crystallised": false, "strongest_bragg_peak_of_the_cations": 0.235, "closest_pair_across_without_hydrogen": {"atoms": "Se–O", "angstrom": 2.98}, "hydrogens_on_no_anion": 0, "oxygens_with_two_or_more_hydrogens": 2, "quench_ps": 13.8, "structure_from_learned_potential": {"lattice_angstrom": [[11.424, 0.0, 0.0], [-5.712, 9.894, 0.0], [0.0, 0.0, 27.891]], "sites_fractional": [["W", 0.1647, 0.6711, 0.0553], ["Se", 0.8313, 0.337, 0.9956], ["Se", 0.8315, 0.3378, 0.1151], ["W", 0.3312, 0.0044, 0.0554], ["Se", 0.9987, 0.6708, 0.9953], ["Se", 0.9985, 0.6717, 0.1149], ["W", 0.1642, 0.1709, 0.0559], ["Se", 0.8319, 0.838, 0.9955], ["Se", 0.8329, 0.8375, 0.1139], ["W", 0.3311, 0.505, 0.056], ["Se", 0.9984, 0.1713, 0.9958], ["Se", 0.9978, 0.1719, 0.1149], ["W", 0.4984, 0.8375, 0.0558], ["Se", 0.1653, 0.5047, 0.9957], ["Se", 0.1643, 0.5049, 0.1153], ["W", 0.498, 0.3378, 0.0559], ["Se", 0.1657, 0.0056, 0.9956], ["Se", 0.1648, 0.004, 0.1149], ["W", 0.665, 0.6711, 0.0553], ["Se", 0.3304, 0.3379, 0.9971], ["Se", 0.3312, 0.3378, 0.1154], ["W", 0.8321, 0.0048, 0.0555], ["Se", 0.498, 0.6708, 0.9961], ["Se", 0.4991, 0.6713, 0.1153], ["W", 0.6656, 0.171, 0.0555], ["Se", 0.3323, 0.8381, 0.9958], ["Se", 0.3312, 0.8379, 0.115], ["W", 0.8325, 0.5044, 0.0554], ["Se", 0.4989, 0.1715, 0.9962], ["Se", 0.4983, 0.1708, 0.115], ["W", 0.9996, 0.8379, 0.0549], ["Se", 0.6653, 0.5043, 0.9964], ["Se", 0.6656, 0.505, 0.115], ["W", 0.9982, 0.3385, 0.0553], ["Se", 0.6654, 0.0035, 0.9965], ["Se", 0.6656, 0.0044, 0.1152], ["O", 0.2944, 0.1825, 0.8121], ["Ta", 0.8071, 0.3371, 0.7554], ["Ta", 0.5945, 0.4987, 0.5441], ["O", 0.1654, 0.9405, 0.7685], ["O", 0.6348, 0.1136, 0.9052], ["O", 0.9241, 0.1702, 0.6735], ["O", 0.6282, 0.93, 0.8323], ["O", 0.8871, 0.715, 0.8321], ["N", 0.4789, 0.4747, 0.6706], ["O", 0.9718, 0.3664, 0.7284], ["Ta", 0.0941, 0.8878, 0.3225], ["O", 0.3915, 0.9448, 0.8409], ["Ta", 0.535, 0.3233, 0.4265], ["O", 0.9908, 0.0074, 0.2085], ["O", 0.7377, 0.7722, 0.7785], ["Ta", 0.6052, 0.8261, 0.7787], ["Ta", 0.9659, 0.6279, 0.5181], ["O", 0.8691, 0.9569, 0.4836], ["O", 0.8384, 0.8763, 0.6725], ["Ta", 0.0321, 0.9309, 0.6373], ["Ta", 0.3042, 0.8864, 0.7819], ["Ta", 0.7782, 0.6183, 0.78], ["O", 0.1808, 0.9541, 0.261], ["N", 0.6738, 0.2738, 0.7083], ["Ta", 0.6245, 0.4242, 0.3052], ["O", 0.4008, 0.0282, 0.535], ["O", 0.225, 0.4808, 0.529], ["Ta", 0.8535, 0.3634, 0.3731], ["O", 0.6146, 0.4763, 0.8041], ["Ta", 0.7518, 0.7868, 0.2825], ["Ta", 0.3105, 0.3249, 0.6724], ["Ta", 0.293, 0.4853, 0.779], ["O", 0.472, 0.6362, 0.4317], ["O", 0.1148, 0.7564, 0.3516], ["O", 0.7849, 0.0041, 0.3907], ["O", 0.0303, 0.1528, 0.4141], ["O", 0.7131, 0.8104, 0.2191], ["O", 0.5599, 0.4374, 0.4753], ["N", 0.7556, 0.3792, 0.3172], ["Ta", 0.3374, 0.1221, 0.5788], ["O", 0.4191, 0.7948, 0.5069], ["O", 0.3128, 0.87, 0.4368], ["O", 0.0078, 0.0743, 0.7694], ["Ta", 0.8218, 0.086, 0.4529], ["O", 0.3329, 0.7252, 0.3648], ["Ta", 0.5888, 0.0846, 0.8454], ["O", 0.3465, 0.418, 0.832], ["Ta", 0.3732, 0.6221, 0.4912], ["Ta", 0.02, 0.9763, 0.5171], ["O", 0.8436, 0.246, 0.4263], ["O", 0.6398, 0.0195, 0.474], ["O", 0.269, 0.2165, 0.6183], ["O", 0.0734, 0.654, 0.5723], ["O", 0.1921, 0.3918, 0.6506], ["O", 0.0486, 0.5486, 0.6682], ["O", 0.9989, 0.9526, 0.3637], ["O", 0.1394, 0.4855, 0.7974], ["Ta", 0.6361, 0.6457, 0.6662], ["Ta", 0.9351, 0.1016, 0.3479], ["O", 0.4743, 0.3571, 0.9044], ["O", 0.4382, 0.8363, 0.7588], ["Ta", 0.4987, 0.1347, 0.6933], ["Ta", 0.1712, 0.6914, 0.4092], ["O", 0.4687, 0.1574, 0.6282], ["Ta", 0.329, 0.3181, 0.3381], ["N", 0.3501, 0.4903, 0.3361], ["O", 0.981, 0.803, 0.5286], ["O", 0.7477, 0.2149, 0.807], ["O", 0.5487, 0.7445, 0.6896], ["Ta", 0.191, 0.1097, 0.7567], ["Ta", 0.1571, 0.0894, 0.4047], ["Ta", 0.1435, 0.7446, 0.636], ["O", 0.6122, 0.7529, 0.3282], ["O", 0.2028, 0.1118, 0.5345], ["N", 0.9565, 0.3407, 0.5932], ["O", 0.7781, 0.5429, 0.5295], ["O", 0.6664, 0.6189, 0.6013], ["O", 0.9572, 0.458, 0.5005], ["O", 0.918, 0.792, 0.2906], ["O", 0.1566, 0.7101, 0.7962], ["O", 0.7392, 0.6182, 0.7114], ["O", 0.0162, 0.5174, 0.3839], ["O", 0.4854, 0.3227, 0.5611], ["Ta", 0.4528, 0.9781, 0.4789], ["O", 0.7244, 0.9845, 0.7389], ["O", 0.9104, 0.2485, 0.3373], ["O", 0.4314, 0.0603, 0.7551], ["O", 0.4967, 0.9693, 0.6768], ["O", 0.2395, 0.3224, 0.7404], ["O", 0.4385, 0.292, 0.2892], ["O", 0.0883, 0.0586, 0.689], ["Ta", 0.0197, 0.3645, 0.6553], ["O", 0.9751, 0.7479, 0.6502], ["O", 0.2427, 0.0312, 0.3559], ["O", 0.1409, 0.1996, 0.329], ["O", 0.0503, 0.6928, 0.4573], ["N", 0.2004, 0.9386, 0.6159], ["O", 0.3118, 0.7361, 0.6256], ["Ta", 0.3926, 0.7791, 0.6868], ["O", 0.4671, 0.6416, 0.7873], ["O", 0.534, 0.2218, 0.8382], ["O", 0.7157, 0.3723, 0.4131], ["Ta", 0.0332, 0.3703, 0.5321], ["O", 0.2276, 0.5912, 0.4469], ["O", 0.347, 0.1899, 0.7084], ["O", 0.9618, 0.2021, 0.5034], ["O", 0.5618, 0.4379, 0.3657], ["Ta", 0.4584, 0.3335, 0.8375], ["O", 0.4897, 0.1473, 0.4485], ["O", 0.4972, 0.587, 0.5273], ["O", 0.1233, 0.9848, 0.4578], ["O", 0.9726, 0.9864, 0.5843], ["N", 0.8918, 0.5334, 0.7639], ["O", 0.847, 0.9832, 0.2957], ["O", 0.2727, 0.5866, 0.7217], ["N", 0.2159, 0.7747, 0.7065], ["N", 0.3367, 0.2622, 0.4039], ["O", 0.6768, 0.5895, 0.275], ["Ta", 0.448, 0.6569, 0.3656], ["Ta", 0.8905, 0.027, 0.7126], ["Ta", 0.0974, 0.5875, 0.7438], ["O", 0.9159, 0.9525, 0.8626], ["H", 0.9737, 0.0488, 0.2357], ["H", 0.0555, 0.9827, 0.2204], ["H", 0.2704, 0.0322, 0.2608], ["H", 0.7923, 0.8737, 0.2006], ["H", 0.831, 0.9487, 0.8687], ["H", 0.8994, 0.8007, 0.8457], ["H", 0.9463, 0.0025, 0.8327], ["H", 0.51, 0.3104, 0.923]]}, "structure_after_r2scan": {"lattice_angstrom": [[11.424, 0.0, 0.0], [-5.712, 9.894, 0.0], [0.0, 0.0, 27.891]], "sites_fractional": [["W", 0.1473, 0.6578, 0.0576], ["Se", 0.814, 0.3244, 0.9976], ["Se", 0.814, 0.324, 0.1176], ["W", 0.3142, 0.9913, 0.0573], ["Se", 0.9809, 0.6572, 0.9975], ["Se", 0.9813, 0.6581, 0.1177], ["W", 0.1464, 0.1571, 0.0581], ["Se", 0.8139, 0.8245, 0.9979], ["Se", 0.8143, 0.8237, 0.1161], ["W", 0.3137, 0.4912, 0.0581], ["Se", 0.9806, 0.1578, 0.9977], ["Se", 0.9803, 0.1587, 0.1177], ["W", 0.4808, 0.824, 0.0579], ["Se", 0.1476, 0.4913, 0.9978], ["Se", 0.1468, 0.4912, 0.1177], ["W", 0.4803, 0.3245, 0.0579], ["Se", 0.1476, 0.9917, 0.9975], ["Se", 0.1484, 0.9906, 0.1172], ["W", 0.646, 0.657, 0.0576], ["Se", 0.3122, 0.324, 0.9986], ["Se", 0.3134, 0.324, 0.118], ["W", 0.8141, 0.992, 0.0578], ["Se", 0.4798, 0.6571, 0.9977], ["Se", 0.4804, 0.6575, 0.1179], ["W", 0.6477, 0.1575, 0.0575], ["Se", 0.3145, 0.8242, 0.9977], ["Se", 0.314, 0.8248, 0.1174], ["W", 0.8147, 0.4912, 0.0579], ["Se", 0.4815, 0.1584, 0.9977], ["Se", 0.4807, 0.1574, 0.1174], ["W", 0.982, 0.8242, 0.0573], ["Se", 0.6484, 0.4916, 0.9984], ["Se", 0.6474, 0.4912, 0.1177], ["W", 0.9806, 0.3246, 0.0576], ["Se", 0.6473, 0.9899, 0.9981], ["Se", 0.6473, 0.9911, 0.1178], ["O", 0.2981, 0.1874, 0.8113], ["Ta", 0.8122, 0.3392, 0.7545], ["Ta", 0.6018, 0.5049, 0.5441], ["O", 0.1687, 0.9432, 0.7691], ["O", 0.6421, 0.1103, 0.904], ["O", 0.932, 0.1733, 0.6728], ["O", 0.631, 0.9311, 0.8288], ["O", 0.8816, 0.7136, 0.832], ["N", 0.4823, 0.4838, 0.671], ["O", 0.977, 0.3698, 0.7276], ["Ta", 0.1017, 0.8983, 0.3213], ["O", 0.3945, 0.9448, 0.8406], ["Ta", 0.5419, 0.3277, 0.4262], ["O", 0.9804, 0.9826, 0.2085], ["O", 0.7464, 0.7784, 0.774], ["Ta", 0.6106, 0.8282, 0.775], ["Ta", 0.9726, 0.6332, 0.5167], ["O", 0.874, 0.9601, 0.4829], ["O", 0.8404, 0.8766, 0.6712], ["Ta", 0.0347, 0.9319, 0.6361], ["Ta", 0.3076, 0.8892, 0.7821], ["Ta", 0.7803, 0.6176, 0.7792], ["O", 0.1862, 0.9593, 0.2597], ["N", 0.6806, 0.2775, 0.7066], ["Ta", 0.6309, 0.4287, 0.3033], ["O", 0.4073, 0.0349, 0.5343], ["O", 0.2336, 0.4865, 0.5292], ["Ta", 0.8604, 0.3715, 0.3728], ["O", 0.6177, 0.4744, 0.8033], ["Ta", 0.7566, 0.7945, 0.282], ["Ta", 0.3156, 0.3308, 0.6722], ["Ta", 0.2993, 0.4873, 0.7786], ["O", 0.4767, 0.6385, 0.4312], ["O", 0.1274, 0.7731, 0.3532], ["O", 0.7928, 0.0119, 0.3903], ["O", 0.035, 0.1609, 0.415], ["O", 0.6944, 0.8086, 0.2221], ["O", 0.5644, 0.4385, 0.4758], ["N", 0.7629, 0.3851, 0.3173], ["Ta", 0.3452, 0.1312, 0.5778], ["O", 0.426, 0.8002, 0.5069], ["O", 0.3224, 0.8751, 0.436], ["O", 0.0129, 0.0787, 0.7681], ["Ta", 0.8298, 0.0929, 0.4525], ["O", 0.3344, 0.721, 0.3639], ["Ta", 0.5933, 0.0844, 0.8448], ["O", 0.349, 0.4207, 0.8313], ["Ta", 0.3797, 0.6273, 0.4909], ["Ta", 0.0248, 0.9817, 0.5168], ["O", 0.8503, 0.2527, 0.4266], ["O", 0.6469, 0.0244, 0.4734], ["O", 0.2743, 0.2201, 0.6185], ["O", 0.0809, 0.6583, 0.5707], ["O", 0.1965, 0.3957, 0.6496], ["O", 0.0538, 0.5515, 0.6675], ["O", 0.0073, 0.9649, 0.3631], ["O", 0.1455, 0.4899, 0.7956], ["Ta", 0.6438, 0.6527, 0.6665], ["Ta", 0.9416, 0.1093, 0.3468], ["O", 0.4714, 0.3608, 0.905], ["O", 0.4396, 0.8373, 0.7582], ["Ta", 0.5036, 0.1374, 0.6932], ["Ta", 0.1791, 0.6972, 0.408], ["O", 0.4701, 0.1584, 0.6285], ["Ta", 0.3382, 0.3195, 0.3374], ["N", 0.3637, 0.4935, 0.3349], ["O", 0.9886, 0.8093, 0.5279], ["O", 0.7499, 0.2187, 0.8065], ["O", 0.5568, 0.7523, 0.6917], ["Ta", 0.1962, 0.1124, 0.7562], ["Ta", 0.1625, 0.0997, 0.4052], ["Ta", 0.1499, 0.7495, 0.634], ["O", 0.6222, 0.7603, 0.3295], ["O", 0.2084, 0.1188, 0.5345], ["N", 0.9655, 0.3473, 0.5918], ["O", 0.7845, 0.5507, 0.5284], ["O", 0.6722, 0.6229, 0.6019], ["O", 0.961, 0.4618, 0.4998], ["O", 0.9242, 0.8014, 0.2925], ["O", 0.1581, 0.7129, 0.7948], ["O", 0.7413, 0.614, 0.71], ["O", 0.0249, 0.5264, 0.3824], ["O", 0.4913, 0.3285, 0.5619], ["Ta", 0.4605, 0.9837, 0.4786], ["O", 0.7304, 0.9929, 0.7371], ["O", 0.9132, 0.2544, 0.3373], ["O", 0.4353, 0.0634, 0.755], ["O", 0.5013, 0.9726, 0.6769], ["O", 0.2437, 0.3256, 0.7395], ["O", 0.4455, 0.2947, 0.2877], ["O", 0.0926, 0.0564, 0.6883], ["Ta", 0.0241, 0.3674, 0.6544], ["O", 0.9806, 0.7498, 0.6488], ["O", 0.2491, 0.0498, 0.3532], ["O", 0.147, 0.2116, 0.3303], ["O", 0.0577, 0.6995, 0.4566], ["N", 0.2038, 0.9405, 0.6141], ["O", 0.3172, 0.7401, 0.6249], ["Ta", 0.3957, 0.7813, 0.6865], ["O", 0.4751, 0.6433, 0.7848], ["O", 0.5335, 0.2205, 0.8404], ["O", 0.725, 0.3815, 0.4133], ["Ta", 0.0414, 0.3771, 0.5305], ["O", 0.2328, 0.5968, 0.4475], ["O", 0.352, 0.1943, 0.7082], ["O", 0.9701, 0.2071, 0.5034], ["O", 0.5682, 0.4378, 0.3643], ["Ta", 0.4628, 0.3348, 0.8388], ["O", 0.4985, 0.1516, 0.4469], ["O", 0.5069, 0.5941, 0.5268], ["O", 0.131, 0.9926, 0.4575], ["O", 0.9754, 0.9903, 0.5835], ["N", 0.8955, 0.5351, 0.7633], ["O", 0.8533, 0.9921, 0.2953], ["O", 0.2786, 0.5906, 0.7202], ["N", 0.2201, 0.7789, 0.7054], ["N", 0.3436, 0.2697, 0.405], ["O", 0.6885, 0.5978, 0.2761], ["Ta", 0.456, 0.66, 0.365], ["Ta", 0.8949, 0.0288, 0.7118], ["Ta", 0.104, 0.591, 0.7426], ["O", 0.9247, 0.9525, 0.8611], ["H", 0.9756, 0.0458, 0.2302], ["H", 0.0577, 0.9759, 0.2194], ["H", 0.2766, 0.0345, 0.2556], ["H", 0.7545, 0.8404, 0.1943], ["H", 0.844, 0.9493, 0.8732], ["H", 0.9022, 0.8036, 0.8449], ["H", 0.9464, 0.0057, 0.8319], ["H", 0.5038, 0.3152, 0.9259]]}, "definitions": "The barrier for holes is the channel's valence edge less the insulator's, and that for electrons is the insulator's conduction edge less the channel's. By our own rule, the glass's valence edge passes over one filled level for every 20 anions, which in oxides usually puts it 0.2 to 0.7 eV under the highest, and with nitrogen can put it further. Its conduction edge passes over up to as many empty levels that are spread over fewer than ten atoms.", "run_times": ["r²SCAN and HSE06 on the channel in our DFT code, 2 runs (3 to 12 atoms): 24 to 45 s each on 16 vCPUs (AMD EPYC, Intel Xeon).", "melt, quench and vibrations of the glass with PET-MAD, 6 runs (98 atoms): 808 to 2,066 s each on 4 vCPUs (AMD EPYC, Intel Xeon).", "r²SCAN relaxation of the glass in our DFT code, 6 runs (98 atoms): 106 to 384 s each on 16 vCPUs (AMD EPYC).", "levels of the glass in our DFT code, once with HSE06 and twice with dielectric-dependent PBE0, 6 runs (98 atoms): 179 to 394 s each on 16 vCPUs (AMD EPYC).", "melt and quench of the film with PET-MAD, 16 runs (130 atoms): 721 to 2,483 s each on 4 vCPUs (AMD EPYC, Intel Xeon).", "relaxation of the sheet on the film with PET-MAD and D3, 16 runs (166 atoms): 182 to 641 s each on 4 vCPUs (AMD EPYC, Intel Xeon).", "r²SCAN+rVV10 relaxation of the stack in our DFT code, 16 runs (166 atoms): 84 to 147 s each on 16 vCPUs (AMD EPYC, Intel Xeon)."]}